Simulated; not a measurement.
{"formula": "C20H34N2NiO10", "space_group": "P-1", "property": "magnetic ground state among collinear orders", "method": {"name": "r²SCAN+rVV10", "program": "dft", "known_error": "On insulators without a U in our tests, it told rightly whether a magnet has a net moment or is an antiferromagnet in 124 of 135, missed measured ordered moments by 0.4 μB on average, and gave an order to 9 of 22 that really have none. Its competing phases and elements may have used any of our builds. Put on one zero, their energies agreed within 0.13 meV per atom in nine of ten, but about one magnetic run in fifty ended in another state."}, "notes": ["The moments are spins alone, and a site's is that within a sphere whose radius is about 0.4 of its atom's shortest bond.", "Without a U, the gap in r²SCAN+rVV10 of a compound with moments on an open d shell can be several times too narrow."], "caution": "Some of these results are doubtful; see the notes after them.", "values": {"magnetic_order": "ferromagnetic", "kind_of_order_is_decided_in_this_method": false, "net_moment_μB_per_formula_unit": 2.0, "magnetisation_T": 0.045, "site_moments_μB": {"N": 0.05, "Ni": 1.63}}, "structure": {"cell": {"a": 7.779, "b": 8.413, "c": 9.12, "alpha": 89.79, "beta": 73.07, "gamma": 66.79}, "sites": [["N", "2i", 0.1279, 0.8441, 0.1511], ["H", "2i", 0, 0.757, 0.3581], ["H", "2i", 0.0515, 0.6049, 0.9801], ["H", "2i", 0.0905, 0.3186, 0.2545], ["H", "2i", 0.1085, 0.0169, 0.656], ["H", "2i", 0.1594, 0.3054, 0.815], ["H", "2i", 0.153, 0.0638, 0.2291], ["H", "2i", 0.1567, 0.8837, 0.4461], ["H", "2i", 0.261, 0.5118, 0.5974], ["H", "2i", 0.2613, 0.7551, 0.7609], ["H", "2i", 0.2638, 0.5671, 0.1455], ["H", "2i", 0.3016, 0.5105, 0.8614], ["H", "2i", 0.3371, 0.1277, 0.6786], ["H", "2i", 0.3586, 0.9598, 0.8582], ["H", "2i", 0.3519, 0.9507, 0.3862], ["H", "2i", 0.376, 0.9008, 0.1124], ["H", "2i", 0.4018, 0.6624, 0.0158], ["H", "2i", 0.4525, 0.6624, 0.4231], ["Ni", "1a", 0, 0, 0], ["C", "2i", 0.0443, 0.1469, 0.7201], ["C", "2i", 0.0498, 0.3976, 0.3627], ["C", "2i", 0.1471, 0.5058, 0.5549], ["C", "2i", 0.1853, 0.6272, 0.9367], ["C", "2i", 0.1987, 0.4015, 0.4171], ["C", "2i", 0.2001, 0.1695, 0.7753], ["C", "2i", 0.2414, 0.9237, 0.2066], ["C", "2i", 0.2545, 0.6665, 0.0666], ["C", "2i", 0.291, 0.8645, 0.3514], ["C", "2i", 0.4102, 0.2911, 0.3276], ["O", "2i", 0.1393, 0.7713, 0.849], ["O", "2i", 0.2315, 0.0689, 0.8992], ["O", "2i", 0.4262, 0.6877, 0.3253], ["O", "2i", 0.4431, 0.2012, 0.2045], ["O", "2i", 0.4562, 0.7072, 0.6197]], "relaxed_in": "r²SCAN+rVV10", "starting_structure": "a measured one from the Crystallography Open Database"}, "ground_state": {"method": "r²SCAN+rVV10", "program": "dft", "energy_above_hull_meV_per_atom": 156}, "notes_on_the_results": {"notes": ["The magnetic order is undecided, since the lowest states are too close to rank with confidence. One of them has opposed spins and no net moment, and the values are for another. The spins lie 7.8 Å or more apart and hardly couple, so they would be paramagnetic at all but the lowest temperatures.", "This is the lowest state found from nine collinear starts. With the full k-points, and relaxed only where that promised a gain, the best other state, in which the share of Ni–Ni pairs that are opposed is none at 7.78 Å, all at 8.41 Å and none at 9.12 Å, lies within 0.1 meV per Ni of it.", "Removing the spin costs 1.8 eV with no atom moved, so that wasn't relaxed."]}}